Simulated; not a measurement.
{"formula": "Tl2Pb2Se3", "space_group": "C2/m", "property": "relaxed structure and formation energy", "method": {"name": "r²SCAN+rVV10", "program": "dft"}, "notes": ["A learned potential took the relaxation's first steps, and DFT finished it. No distortion of lower symmetry was looked for, except any that an order of spins or orbitals brings, so the crystal may be unstable against one.", "The values with spin–orbit coupling rest on a further run, with no atom moved. All the others leave it out. In our tests on four compounds of Pb, formation energies lay 0.12 eV per atom below measured enthalpies on average without the coupling, and 0.03 below with it.", "The hull is built from a list of measured and predicted phases of these elements, in the same method. Most of those were relaxed by a learned potential and then loosely by DFT, which in a few left the potential's cell as it was.", "Without spin–orbit coupling, which lowers free atoms of Tl, Pb, Bi and Po, the cohesive energy is too high.", "A label such as Se1 counts that element's sites, in the structure's order.", "The formation energy is relative to hcp Tl, fcc Pb and trigonal Se.", "Our list of phases has no other structure of this formula, so none was compared.", "Its two gaps alone don't show whether spin–orbit coupling has inverted the bands.", "Without spin–orbit coupling, the gap in r²SCAN+rVV10 of a compound of Pb, Bi or Po can be far wider than the real one, as it is in PbTe and Bi₂Te₃.", "With spin–orbit coupling a gap in r²SCAN+rVV10 is usually too narrow, unless the bands are inverted, so it needn't be nearer the real one than the gap without."], "caution": "Some of these results are doubtful; see the notes after them.", "structure": {"cell": {"a": 14.459, "b": 4.318, "c": 6.818, "beta": 93.45}, "sites": [["Tl", "4i", 0.109, 0, 0.4049], ["Pb", "4i", 0.3685, 0, 0.1351], ["Se", "2a", 0, 0, 0], ["Se", "4i", 0.2746, 0, 0.7646]], "relaxed_in": "r²SCAN+rVV10", "before_relaxation": {"source": "a calculated one from the Alexandria database", "space_group": "C2/m", "cell": {"a": 14.626, "b": 4.396, "c": 7.151, "beta": 93.72}, "sites": [["Tl", "4i", 0.111, 0, 0.3952], ["Pb", "4i", 0.3672, 0, 0.1178], ["Se", "2a", 0, 0, 0], ["Se", "4i", 0.2703, 0, 0.7626]]}}, "values": {"formation_energy_eV_per_atom": -0.534, "energy_above_hull_meV_per_atom": 32, "cohesive_energy_eV_per_atom": 3.25, "band_gap_eV": 0.49, "gap_is_direct": false, "least_direct_gap_eV": 1.05, "density_g_per_cm3": 8.29, "volume_Å3_per_atom": 30.35, "magnetic_order": "none", "formation_energy_with_spin_orbit_eV_per_atom": -0.452, "band_gap_with_spin_orbit_eV": 0.32, "least_direct_gap_with_spin_orbit_eV": 0.63, "dimensions_of_bonding": 3, "is_polar": false, "nearest_neighbours_Å": {"Pb–Se": 2.79, "Tl–Se": 3.01}, "neighbours": {"Tl": "4 Se (2 at 3.01, 1 at 3.10 and 1 at 3.32 Å), 1 Tl at 3.48 Å and 2 Pb at 3.81 Å [TlSe₄, all to one side, with angles of 84, 86, 92 and 165°]", "Pb": "5 Se (1 at 2.79, 2 at 3.06 and 2 at 3.10 Å) and 2 Tl at 3.81 Å [PbSe₅ square pyramid]", "Se1": "4 Pb at 3.06 Å and 2 Tl at 3.10 Å", "Se2": "3 Pb (1 at 2.79 and 2 at 3.10 Å) and 3 Tl (2 at 3.01 and 1 at 3.32 Å)"}, "lowest_mixture_of_other_formulas": [{"formula": "Tl4PbSe3", "space_group": "P4/ncc", "share_of_atoms": 0.571, "formation_energy_eV_per_atom": -0.488, "structure_is_from": "the Materials Project"}, {"formula": "PbSe", "space_group": "Fm-3m", "share_of_atoms": 0.429, "formation_energy_eV_per_atom": -0.669, "structure_is_from": "the Materials Project"}], "energy_above_that_mixture_meV_per_atom": 32}, "notes_on_the_results": {"notes": ["With a gap as narrow as this crystal's, r²SCAN+rVV10 can put the wrong valley lowest, as it does in Ge.", "Through its 4 Se, Tl shares edges with 2 Tl and 3 Pb, and corners with 3 Tl (Tl–Se–Tl 92 to 180°) and 7 Pb. Through its 5 Se, Pb shares edges with 3 Tl and 5 Pb, and corners with 7 Tl and 2 Pb (Pb–Se–Pb 180°).", "No moments survive from a start with parallel spins.", "The band gap is indirect, from the zone-boundary point k = (1, 0, 0) to the zone-boundary point k = (0.5, 0.5, −0.5). The least direct gap lies at the zone-boundary point k = (1, 0, 0). Here k is in the reciprocal axes of the conventional cell."], "on_the_method": {"known_error": "On compounds with a large volume per atom in our tests, it missed measured formation enthalpies by 0.06 eV per atom and volumes by 1.7% on average. Its competing phases and elements may have used any of our builds. Put on one zero, their energies agreed within 0.13 meV per atom in nine of ten, but about one magnetic run in fifty ended in another state."}}, "run_times": {"relaxation_and_ground_state": ["The learned potential PET-MAD, first guess at the structure, which DFT may not use (7 atoms): 24 s on 4 vCPUs (Intel Xeon).", "r²SCAN+rVV10 single point, 2 runs (7 atoms): 9 s (48 k-points, spin-polarised) and 10 s (60 k-points) on 4 vCPUs.", "r²SCAN+rVV10 relaxation, 2 runs (7 atoms): 26 s (80 k-points, 9 steps) and 36 s (200 k-points, 5 steps) on 4 vCPUs (Intel Xeon 6975P-C).", "r²SCAN+rVV10 single point with band energies (7 atoms, 135 k-points, bands at 197 k-points): 8 s on 16 vCPUs (AMD EPYC).", "r²SCAN+rVV10 single point with band energies, 2 runs (7 atoms, 135 k-points): 14 s (bands at 11 k-points) and 36 s (bands at 29 k-points) on 4 vCPUs.", "r²SCAN+rVV10+SOC single point with band energies, 2 runs (7 atoms, 60 k-points): 12 s (bands at 10 k-points) and 26 s (with a search for the band edges over many further k-points) on 4 vCPUs.", "Together these used 15 vCPU-minutes."]}}